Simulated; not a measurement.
{"step": "Hf(N(CH3)2)3(NH2)(Cp)* → Hf(N(CH3)2)2(NH2)(Cp)* + N(CH3)2*", "abbreviations": {"Cp": "cyclopentadienyl, C5H5"}, "face": "HfN(100)", "about": "Part of a network of reactions for the thermal atomic layer deposition of HfN on itself. The slab was cut from the crystal at rev-vdW-DF2's lattice (a = 4.529 Å), and is 6.9 Å thick, with its lowest 50% of atoms held and Hf and N outermost. In rev-vdW-DF2 it had the lowest surface energy of 6 endings with the film's own formula, of 6 low-index faces that aren't polar, each in its smallest cell. In rev-vdW-DF2's tests of this slab with Cl, CO and an adatom, a finer k-mesh than the energies' moved an energy of adsorption by up to 0.02 eV (1.1%), a wider cell (where the site was the same) by 0.01 eV (0.6%), and more held layers by 0.07 eV (3.0%), where the percentages are of those energies' mean size. Its low work function can bring the program's warning of density in the vacuum, but 7.5 Å more vacuum moved the energies of NH₃, NH₂ and Br by at most 0.001 eV (0.1% of their binding). Vibrations are taken on a rigid slab, so by the reduced mass the stretch of a bond to one of its N, other than H's, can be a quarter or more too low.", "method": "Plane-wave PAW DFT in our DFT code. rev-vdW-DF2 made the structures and vibrations, from starts that learned potentials proposed, and r²SCAN+rVV10, optB88-vdW and RPBE are single points on those structures. optB88-vdW is close kin to rev-vdW-DF2, so their agreement shows little, and RPBE has no dispersion, so it binds large fragments too weakly. A star marks what is adsorbed. Each fragment is alone in its cell on a clean face, where a film that grows is crowded and rough. Energies are electronic, with no zero-point energy unless they say so. The slab is Hf60N60, with its lowest 60 atoms held, in a cell of 1.54 nm² by 25 Å, with a dipole correction. Its k-mesh is 2×2 shifted for structures and 3×3 shifted for energies, which are extrapolated from a Gaussian smearing of 0.2 eV. Each energy had a search for lower electronic states. rev-vdW-DF2's also tested for a magnet, and the other methods have spin only where it found one. Wavenumbers are with the slab held still, so by the reduced mass the stretch of a bond to one of its atoms is too low, by up to about half where that atom is much the lighter. Reactants and products are each at their lowest found, and apart, from runs that aren't among those timed here. Atoms count as bonded within 1.22 times the sum of their covalent radii plus 0.1 Å, and hollows of different stacking aren't told apart.", "search": "The learned potential PET-MAD began 18 scans and 40 guesses with the bonds half made, and refined the lowest, which it also tried at 24 other places. Another learned potential climbed from 32 copies of the lowest tops. DFT tried 1 of the lowest paths, and a lower one may exist. Moves between sites and conformers are taken to be faster than the step. One calculator jumped between all these structures, which is the likely cause of any warning on its trajectory's energy.", "known_errors": ["Against 15 barriers of small molecules on Ru, Rh, Ir and NiAl, derived from measurements (three are those of functionals that match molecular beams, one of them RPBE), the mean absolute error was 0.41 eV (46% of the mean size) in rev-vdW-DF2, 0.50 (55%) in r²SCAN+rVV10, 0.35 (39%) in optB88-vdW and 0.16 (18%) in RPBE. On average rev-vdW-DF2 put the 7 from the gas 0.56 eV (77%) too low, the 5 splittings on the surface 0.29 eV (31%) too low and the 3 recombinations 0.28 eV (22%) too high. In rev-vdW-DF2, 29 differences between them of over 0.2 eV (0.87 on average) were 58% off, and 86% had the right sign. So rev-vdW-DF2 missed our pass mark (0.2 eV and 25%, with differences under 50% off and 85% right in sign). RPBE met it. Trends between faces are barely tested. No measured case had a halogen, a precursor or a large ligand, or was on Mo or a silicide.", "In all 26 whole reactions that were checked against tabulated enthalpies (of metal halides, carbonyls and RuO₄), all four methods put the way from the gaseous precursor to the film too far uphill, by a mean 1.6 to 1.9 eV a molecule (47% to 57% of the mean size). Their spread doesn't show this error, and how it's shared among the steps is unknown.", "A random 162 steps were searched again on PET-MAD alone, about three times as hard and from another seed. In rev-vdW-DF2 its top was over 0.1 eV lower (about 14% of a typical barrier) in 24, and that much higher in 11. Only 10 of the lower ones were converged saddles that lead to the products, and those were at most 0.5 eV lower.", "As a test of the program alone, VASP made r²SCAN+rVV10 single points on the same structures for 1099 steps of smaller fragments without spin. Its barriers differed from our DFT code's by a mean 0.004 eV (0.6% of their mean size), and by at most 0.03."], "outcome": "The top is a saddle that was converged on DFT's forces, with a negative curvature along its mode. DFT relaxations from its two sides gave the structures before and after it. Those could stop at 0.05 eV/Å, so either may be a shelf and no true minimum.", "top_above_the_reactants_eV": {"rev-vdW-DF2": 0.49, "r²SCAN+rVV10": 0.54, "optB88-vdW": 0.48, "RPBE": 0.31, "range": "0.23 eV, 51% of their mean size (0.06 eV without RPBE)"}, "reaction_energy_eV": {"rev-vdW-DF2": -0.54, "r²SCAN+rVV10": -0.63, "optB88-vdW": -0.57, "RPBE": -1.14, "range": "0.60 eV, 83% of their mean size (0.09 eV without RPBE)", "signs": "agree"}, "rates": {"about": "By transition-state theory, at kT/h over the highest in free energy of the top and the two sides, with no tunnelling, diffusion or count of equivalent paths. Where two fragments meet, a constant is per site, and is to be multiplied by both coverages. The adsorbate's atoms vibrate harmonically on a rigid slab, with imaginary modes and those under 50 cm⁻¹ raised to that, which understates the entropy of what is loosely bound.", "°C": [200, 300, 400], "forward": {"rev-vdW-DF2_zero_point_change_to_the_top_eV": -0.06, "rev-vdW-DF2_prefactor_over_the_top_at_300_°C_per_s": "1.4e+13", "log10_rate_constant_per_s": {"rev-vdW-DF2": [8.6, 9.4, 10.0], "r²SCAN+rVV10": [8.0, 9.0, 9.6], "optB88-vdW": [8.7, 9.5, 10.1], "RPBE": [10.4, 11.0, 11.3], "range": [2.4, 2.0, 1.7], "range_without_RPBE": [0.7, 0.5, 0.5]}}, "backward": {"rev-vdW-DF2_zero_point_change_to_the_top_eV": 0.0, "rev-vdW-DF2_prefactor_over_the_top_at_300_°C_per_s": "5.6e+11", "log10_rate_constant_per_s": {"rev-vdW-DF2": [0.7, 2.6, 4.0], "r²SCAN+rVV10": [-0.8, 1.4, 2.9], "optB88-vdW": [0.5, 2.5, 3.9], "RPBE": [-3.7, -1.0, 0.9], "range": [4.4, 3.6, 3.1], "range_without_RPBE": [1.5, 1.2, 1.1]}}}, "in_rev-vdW-DF2": {"apart": {"Hf(N(CH3)2)3(NH2)(Cp)*": "Hf to 4 Hf and 1 N; N to 1 Hf (×4)", "Hf(N(CH3)2)2(NH2)(Cp)*": "Hf to 4 Hf and 1 N; N to 1 Hf (×3)", "N(CH3)2*": "N to 1 Hf"}, "along_the_path": {"before": {"eV_against_the_top_on_the_structures_mesh": -0.49, "parting_Hf1–N6_Å": 2.48, "bonded": "Hf to 4 Hf and 1 N; N to 1 Hf (×4)"}, "top": {"eV_against_the_top_on_the_structures_mesh": 0.0, "parting_Hf1–N6_Å": 3.85, "bonded": "Hf to 4 Hf and 1 N; N to 1 Hf (×4)"}, "after": {"eV_against_the_top_on_the_structures_mesh": -0.85, "parting_Hf1–N6_Å": 5.16, "bonded": "Hf to 4 Hf and 1 N; N to 1 Hf (×4)"}}, "at_the_top": {"bonds_to_the_slab_Å": {"Hf1–N(s)": [2.36], "Hf1–Hf(s)": [3.23, 3.41, 3.52, 3.67], "N6–Hf(s)": [2.3], "N15–Hf(s)": [2.34], "N24–Hf(s)": [2.3], "N39–Hf(s)": [2.22]}, "own_bonds_Å": {"C2–N6": 1.45, "N6–C7": 1.45, "Hf1–N15": 2.22, "C11–N15": 1.47, "N15–C16": 1.47, "Hf1–N24": 2.37, "C20–N24": 1.48, "N24–C25": 1.47, "Hf1–C29": 2.6, "Hf1–C31": 2.57, "C29–C31": 1.42, "Hf1–C33": 2.64, "C31–C33": 1.42, "Hf1–C35": 2.67, "C33–C35": 1.41, "Hf1–C37": 2.65, "C29–C37": 1.41, "C35–C37": 1.42, "Hf1–N39": 2.26}, "bader_charge_e": -1.23, "bader_charges_e": {"Hf1": 2.11, "C2": 0.32, "N6": -1.15, "C7": 0.34, "C11": 0.28, "N15": -1.2, "C16": 0.3, "C20": 0.29, "N24": -1.2, "C25": 0.33, "C29": -0.14, "C31": -0.18, "C33": -0.11, "C35": -0.14, "C37": -0.14, "N39": -1.3}, "work_function_eV": {"clean": 2.87, "with_it": 2.61}, "d_band_centre_of_the_bonded_atoms_when_clean_eV": 1.44, "largest_move_of_a_slab_atom_Å": 0.28, "wavenumbers_cm-1": "140i 44 59 67 83 91 103 113 120 128 137 159 164 178 182 197 205 210 226 227 232 241 245 262 270 274 287 292 317 342 346 365 394 436 445 450 466 474 482 501 590 591 664 732 763 791 801 835 837 885 886 894 899 909 1002 1006 1008 1016 1019 1049 1052 1057 1060 1063 1078 1083 1095 1101 1108 1116 1141 1178 1180 1193 1250 1354 1361 1362 1370 1377 1381 1384 1387 1390 1406 1406 1418 1422 1426 1427 1434 1438 1443 1444 1452 1457 1468 1501 2721 2738 2745 2759 2820 2832 2842 2871 2896 2901 2903 2907 2912 2938 2970 3031 3035 3053 3130 3142 3148 3157 3175 3333 3416", "structure_Å": "Hf1 0.00 0.00 2.59; C2 -3.75 -2.11 2.80; H3 -4.10 -1.19 2.30; H4 -4.64 -2.79 2.88; H5 -3.48 -1.87 3.85; N6 -2.67 -2.72 2.05; C7 -2.33 -3.96 2.73; H8 -2.07 -3.80 3.80; H9 -3.17 -4.70 2.73; H10 -1.46 -4.47 2.27; C11 2.41 2.15 2.75; H12 3.05 1.32 2.44; H13 2.48 2.26 3.84; H14 2.81 3.09 2.31; N15 1.02 1.95 2.30; C16 0.28 3.14 2.76; H17 0.74 4.06 2.31; H18 0.36 3.27 3.86; H19 -0.77 3.10 2.47; C20 3.08 -1.30 2.79; H21 3.14 -1.14 3.89; H22 3.48 -0.40 2.30; H23 3.76 -2.14 2.56; N24 1.72 -1.61 2.31; C25 1.41 -2.95 2.81; H26 2.11 -3.71 2.37; H27 0.39 -3.25 2.54; H28 1.54 -3.04 3.90; C29 0.74 -0.79 4.95; H30 1.64 -1.39 5.06; C31 -0.58 -1.30 4.74; H32 -0.86 -2.34 4.64; C33 -1.46 -0.19 4.78; H34 -2.54 -0.24 4.68; C35 -0.70 0.98 4.97; H36 -1.10 1.99 5.03; C37 0.66 0.61 5.08; H38 1.50 1.27 5.28; N39 -2.08 0.79 2.21; H40 -2.26 1.65 2.73; H41 -2.80 0.14 2.55; Hf(s) -2.20 0.91 -0.01; Hf(s) -1.51 -2.26 0.12; Hf(s) 1.69 -1.47 0.02; Hf(s) 0.93 1.67 -0.02; N(s) -0.25 -0.31 0.26"}}, "notes": ["Whatever has over nine atoms other than H is in a wider cell than the rest. Each energy is taken against its own cell's clean slab."], "run_times": ["a search for a fragment's poses with the learned potential PET-MAD (161 atoms): 2,799 s on 16 vCPUs (Intel Xeon).", "a search for a step's saddles with the learned potential PET-MAD (161 atoms): 2,155 s on 16 vCPUs (AMD EPYC).", "rev-vdW-DF2 search for a saddle and its ends in our DFT code, with the learned potential PET-MAD choosing the steps (161 atoms): 4,702 s on 16 vCPUs (Intel Xeon).", "rev-vdW-DF2 relaxation of a slab in our DFT code (120 atoms): 125 s on 16 vCPUs (AMD EPYC).", "a run of our DFT code that needed more memory, 2 runs (120 to 161 atoms): 717 to 1,107 s each on 16 vCPUs (Intel Xeon).", "rev-vdW-DF2 single point on a slab in our DFT code, with a search for lower electronic states, 2 runs (120 to 161 atoms): 776 to 928 s each on 32 vCPUs (AMD EPYC).", "r²SCAN+rVV10 single point on a slab in our DFT code, with a search for lower electronic states, 2 runs (120 to 161 atoms): 775 to 899 s each on 16 vCPUs (Intel Xeon).", "optB88-vdW single point on a slab in our DFT code, with a search for lower electronic states, 2 runs (120 to 161 atoms): 219 to 269 s each on 16 vCPUs (AMD EPYC).", "RPBE single point on a slab in our DFT code, with a search for lower electronic states, 2 runs (120 to 161 atoms): 162 to 164 s each on 16 vCPUs (AMD EPYC, Intel Xeon).", "rev-vdW-DF2 single point on a slab in our DFT code, with a search for lower electronic states (120 atoms): 70 s on 16 vCPUs (AMD EPYC).", "searches for saddles and their ends with a learned potential, and not DFT (161 atoms): 31 s on one shared H100.", "rev-vdW-DF2 force constants of an adsorbate by finite differences in our DFT code, 7 runs (161 atoms): 1,196 to 4,816 s each on 16 vCPUs (AMD EPYC, Intel Xeon)."]}